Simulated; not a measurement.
{"formula": "C25H34O3", "space_group": "P1", "property": "effective masses", "method": {"name": "r²SCAN+rVV10 without spin–orbit coupling or phonons, as the bare bands' conductivity masses, averaged over each edge's carriers at 300 K", "program": "The DFT code and BoltzTraP2 26.3.1"}, "notes": ["A carrier's mass is the harmonic mean over directions.", "The distance to the next band is the least at one k-point, among the states within 0.1 eV of the edge.", "A density-of-states mass gives the effective density of states at 300 K, and can lie under the conductivity mass where a band isn't parabolic.", "Values are capped at 50 mₑ. A heavier mass is only rough, and the interpolation's noise can make it far too light.", "Coordinates of k are in the reciprocal axes of the conventional cell.", "The remaining notes are on the crystal's structure and ground state.", "In a crystal of molecules, the gap in r²SCAN+rVV10 was typically 35 to 45% narrower than by G₀W₀ in our tests."], "caution": "Some of these results are doubtful; see the notes after them.", "structure": {"cell": {"a": 6.083, "b": 6.738, "c": 13.559, "alpha": 81.52, "beta": 77.27, "gamma": 70.8}, "sites": [["C", "1a", 0, 0, 0], ["C", "1a", -0.0179, 0.4858, 0.523], ["C", "1a", 0.0412, 0.2242, 0.8381], ["C", "1a", 0.1046, 0.8569, 0.4379], ["C", "1a", 0.1652, 0.0302, 0.9008], ["C", "1a", 0.1744, 0.4733, 0.9144], ["C", "1a", 0.2365, 0.4876, 0.4948], ["C", "1a", 0.387, 0.3556, 0.5675], ["C", "1a", 0.4628, 0.1303, 0.581], ["C", "1a", 0.4543, 0.5218, 0.1346], ["C", "1a", 0.4737, 0.4224, 0.6363], ["C", "1a", 0.5535, 0.0644, 0.144], ["C", "1a", 0.5917, 0.078, 0.6561], ["C", "1a", 0.5966, 0.5355, 0.0302], ["C", "1a", 0.6038, 0.3723, 0.2082], ["C", "1a", 0.7374, 0.1587, 0.1626], ["C", "1a", 0.7564, 0.9869, 0.3461], ["C", "1a", 0.7659, 0.4765, 0.2375], ["C", "1a", 0.8029, 0.3926, 0.997], ["C", "1a", 0.8313, 0.6093, 0.8269], ["C", "1a", 0.8367, 0.6493, 0.4572], ["C", "1a", 0.8872, 0.004, 0.2364], ["C", "1a", 0.9065, 0.1943, 0.0621], ["C", "1a", 0.9002, 0.8182, 0.4118], ["C", "1a", 0.958, 0.4251, 0.895], ["H", "1a", 0.0435, 0.0501, 0.2366], ["H", "1a", 0.0619, 0.213, 0.0841], ["H", "1a", 0.0881, 0.8626, 0.0467], ["H", "1a", 0.1174, 0.6151, 0.9548], ["H", "1a", 0.1568, 0.2485, 0.7663], ["H", "1a", 0.2182, 0.891, 0.8582], ["H", "1a", 0.2823, 0.3466, 0.9593], ["H", "1a", 0.2888, 0.4982, 0.8424], ["H", "1a", 0.329, 0.0449, 0.9157], ["H", "1a", 0.3093, 0.434, 0.4183], ["H", "1a", 0.2995, 0.4733, 0.1331], ["H", "1a", 0.4237, 0.0248, 0.5395], ["H", "1a", 0.381, 0.6794, 0.1626], ["H", "1a", 0.4133, 0.0724, 0.2109], ["H", "1a", 0.4709, 0.1495, 0.0799], ["H", "1a", 0.4635, 0.5762, 0.6539], ["H", "1a", 0.4819, 0.3409, 0.2768], ["H", "1a", 0.5272, 0.6741, 0.981], ["H", "1a", 0.6334, 0.8995, 0.1276], ["H", "1a", 0.5895, 0.9558, 0.3492], ["H", "1a", 0.6844, 0.9307, 0.6927], ["H", "1a", 0.6722, 0.5868, 0.8115], ["H", "1a", 0.6706, 0.6335, 0.4483], ["H", "1a", 0.66, 0.6204, 0.2743], ["H", "1a", 0.7123, 0.1369, 0.3792], ["H", "1a", 0.78, 0.7597, 0.8604], ["H", "1a", 0.8496, 0.9669, 0.9816], ["H", "1a", 0.8776, 0.3743, 0.2896], ["H", "1a", 0.8862, 0.2002, 0.8189], ["H", "1a", 0.8817, 0.5222, 0.1704], ["H", "1a", 0.9522, 0.6199, 0.7548], ["H", "1a", 0.9134, 0.5126, 0.6034], ["H", "1a", 0.9522, 0.8471, 0.2083], ["H", "1a", 0.9769, 0.329, 0.5137], ["O", "1a", 0.1446, 1.0252, 0.4199], ["O", "1a", 0.2486, 0.7006, 0.4909], ["O", "1a", 0.6002, 0.2545, 0.6908]], "relaxed_in": "r²SCAN+rVV10", "starting_structure": "a measured one from the Crystallography Open Database"}, "values": {"electron_mass_mₑ": 27, "electron_masses_by_direction_mₑ": {"along b": 9.8, "at 11° from the normal to the bc plane": "over 50", "normal to the ab plane": "over 50"}, "electron_density_of_states_mass_mₑ": 13, "effective_density_of_conduction_states_at_300_K_per_cm3": 1.1e+21, "conduction_bottom_at": "zone-boundary point k = (0.5, 0, 0)", "distance_to_the_next_conduction_band_eV": 1.28, "hole_mass_mₑ": 5.1, "hole_masses_by_direction_mₑ": {"along a": 1.9, "at 5° from the normal to the ac plane": 17, "normal to the ab plane": "over 50"}, "hole_density_of_states_mass_mₑ": 5.7, "effective_density_of_valence_states_at_300_K_per_cm3": 3.4e+20, "valence_top_at": "Γ", "distance_to_the_next_valence_band_eV": 0.35}, "ground_state": {"method": "r²SCAN+rVV10", "program": "dft", "energy_above_hull_meV_per_atom": 138, "magnetic_order": "none"}, "notes_on_the_results": {"notes": ["Electrons, whose edge lies at the zone-boundary point k = (0.5, 0, 0): 9.81 mₑ along b, 120 at 11° from the normal to the bc plane and 3900 normal to the ab plane, with a harmonic mean of 27.2. Their density-of-states mass, with all bands and valleys, is 12.7 mₑ. At the edge's own wavevector, the next band lies 1.39 eV higher. Among the states within 0.1 eV of the edge, that vertical distance falls to about 1.28 eV.", "Holes, whose edge lies at Γ: 1.89 mₑ along a, 17.2 at 5° from the normal to the ac plane and over 100000 normal to the ab plane, with a harmonic mean of 5.10. Their density-of-states mass, with all bands and valleys, is 5.68 mₑ. At the edge's own wavevector, the next band lies 0.45 eV lower. Among the states within 0.1 eV of the edge, that vertical distance falls to about 0.35 eV.", "HSE06 puts the valence top at zone-boundary point k = (0, 0, 0.5), so the holes' masses may differ from these.", "The remaining notes are on the crystal's structure and ground state.", "Its volume ends 6% smaller than in the measured structure from which it began. The calculation leaves out thermal and zero-point expansion."], "on_the_method": {"known_error": "We have no test on crystals of molecules or on bands as narrow as its electrons' and holes', whose masses depend strongly on the functional, and whose real carriers often hop as small polarons."}}, "run_times": {"this_property": ["r²SCAN+rVV10 single point with band energies, 5 runs (62 atoms, 24 k-points): from 20 s (bands at 1 k-point) to 99 s (bands at 320 k-points) on 16 vCPUs, summing to 4.8 min.", "BoltzTraP2, band interpolation and Boltzmann transport (62 atoms, 3 bands, 208 irreducible k-points): 3 s on 4 vCPUs (AMD EPYC).", "Together these used 76 vCPU-minutes."]}}